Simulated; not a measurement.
{"formula": "ScF3", "space_group": "Pm-3m", "property": "the elastic constants, and the bulk, shear and Young's moduli", "method": {"name": "small strains, starting from the crystal as relaxed in r²SCAN", "program": "VASP 6.6.1", "run_in": "r²SCAN", "as_run": ["The strained cells have a finer grid for the orbitals than the relaxation had (PREC = Accurate).", "VASP strained the relaxed crystal, in r²SCAN."], "in_general": "The cell is strained slightly along each independent direction, its atoms are relaxed, and the elastic constants are read from the stresses, in the ground state's own method and magnetic order. The moduli are Hill's means for a dense polycrystal at 0 K. They say how a perfect crystal gives at first, and nothing of when it yields or breaks. Our DFT code, VASP or ABINIT gives the forces and stresses, and our own scripts fit the constants to them. Outside our DFT code they also relax the atoms, and they correct VASP's stress for its cutoff."}, "notes": ["VASP strained the relaxed crystal, in r²SCAN."], "caution": "Some of these results are doubtful; see the notes after them.", "structure": {"cell": {"a": 4.028}, "sites": [["Sc", "1a", 0, 0, 0], ["F", "3d", 0.5, 0, 0]], "relaxed_in": "r²SCAN", "starting_structure": "a measured one from the Crystallography Open Database"}, "values": {"bulk_modulus_in_GPa": 99, "shear_modulus_in_GPa": 44, "Young's_modulus_in_GPa": 115}, "notes_on_the_results": {"notes": ["Elastic constants in GPa (atoms relaxed under strains of about 1%): C₁₁ = 259, C₁₂ = 18.9, C₄₄ = 19.2.", "A polycrystal, by Hill's mean: bulk modulus 99.0 GPa, shear modulus 44.2 GPa, Young's modulus 115 GPa, Poisson's ratio 0.31. The crystal is so anisotropic that the mean is only a rough guide, since Reuss's and Voigt's bounds put the shear modulus between 28.9 and 59.6 GPa.", "The strained cells have a finer grid for the orbitals than the relaxation had (PREC = Accurate).", "Each strained cell's stress is from a further run on its relaxed atoms, which was restarted until that stress changed by under 0.004 GPa."]}, "run_times": {"this_calculation": ["The learned potential PET-OMat, finite-difference Hessian to precondition DFT's relaxation, 2 runs (4 atoms): 1 s each on 4 vCPUs (Intel Xeon).", "VASP, r²SCAN relaxation in a fixed cell for the elastic constants, 2 runs (4 atoms, 7×7×7 k-mesh, 1 step): 1.8 min each on 4 vCPUs (AMD EPYC).", "VASP, r²SCAN single point for the elastic constants, 2 runs (4 atoms, 7×7×7 k-mesh, restarted until its stress was steady): 85 to 94 s each on 4 vCPUs (AMD EPYC).", "Together these used 26 vCPU-minutes."]}}